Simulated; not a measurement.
{"formula": "As2Se2S", "space_group": "P-1", "property": "Bader charges", "method": {"name": "r²SCAN+rVV10, with Bader's analysis of the density", "program": "our DFT code", "known_error": "In our tests on over 100 crystals, our DFT code's and VASP's mean charges of an element differed by 0.01 e in the median, and by about 0.3 e at most, in perchlorates, where our DFT code's match a calculation with all the electrons."}, "notes": ["Sites are numbered by element in the order of the structure's list, and are given only where an element's atoms differ by 0.05 e or more.", "A Bader charge is not an oxidation state: in a salt it's usually smaller, and in an alloy it also counts how the atoms share the space.", "Our own script averages the atoms' charges, and gives any maximum of the density on a bond between two like atoms of a non-metal or metalloid to those atoms."], "caution": "The crystal's structure or ground state is in some doubt; see the notes after the results.", "structure": {"cell": {"a": 3.452, "b": 9.331, "c": 9.917, "alpha": 58, "beta": 80.83, "gamma": 79.01}, "sites": [["As", "2i", -0.2167, 0.1758, 0.3091], ["As", "2i", -0.0229, 0.7608, 0.3604], ["Se", "2i", 0.01, 1.0506, 0.1486], ["Se", "2i", 0.2318, 0.3859, 0.1756], ["S", "2i", 0.4417, 0.3398, 0.7259]], "relaxed_in": "r²SCAN+rVV10", "starting_structure": "a calculated one from the Alexandria database"}, "values": {"mean_charges_e": {"As": 0.58, "Se": -0.31, "S": -0.54}, "charges_of_unlike_sites_e": {"As1": 0.47, "As2": 0.69}, "mean_basin_volumes_Å3": {"As": 23.0, "Se": 29.2, "S": 28.2}}, "ground_state": {"method": "r²SCAN+rVV10", "program": "our DFT code", "energy_above_hull_meV_per_atom": 97, "magnetic_order": "none"}, "notes_on_the_results": {"notes": ["The remaining notes are on the crystal's structure and ground state.", "The crystal's relaxation moved far from the starting structure.", "Another structure of this formula, one from our own calculations in space group P1, whose strongest bonds, judged by their lengths, form layers, lies 96 meV per atom below the crystal.", "At its size, the gap in r²SCAN+rVV10 is typically 20 to 40% too narrow, by our tests, and can be under half the real one."]}, "run_times": {"this_property": ["Our DFT code, r²SCAN+rVV10 single point with Bader charges (10 atoms, 168 k-points): 18 s on 16 vCPUs (AMD EPYC)."]}}